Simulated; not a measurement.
{"material": "amorphous SiO₂/largely crystalline HfO₂ with an oxide layer of 50% V and 50% Y, at 3.6×10¹⁴ cations/cm²", "family": "thinner and thicker dipole layers between amorphous silica and largely crystalline hafnia", "design": {"dopant": "V", "codopant": "Y", "share": 50, "cations": 4}, "added_cations_1e14_per_cm2": {"V": 1.81, "Y": 1.81}, "method": "Learned potentials made this structure. NEP89 quenched the two films, and PET-MAD relaxed them, and then, with every mass set to 25 u, melted the middle of the stack at 5000 K, held it at 3200 K for 4.5 ps, cooled it to 1400 K in 9 ps and then to 100 K, and relaxed it. r²SCAN at 500 eV (PAW, Γ point, dipole correction) then relaxed it for up to 12 steps, towards 0.12 eV/Å. Atoms tagged 0 stayed where the potentials put them, and those tagged 2 moved as one body. The undoped stacks' and crystalline oxides' values were calculated beforehand in the DFT code, with the same PAW files. A threshold shift is the vacuum step of a blank, which is the same stack with a layer of HfO₂, less this stack's. The blank's layer has as many cations as this one. What HSE06 adds to the blank is taken from a blank with eight. No cell was tested for whether bonds still join the silica to the hafnia.", "check_against_measurements": "At this dose the method failed its check. With La, Al and Y, mean shifts from the blank were 0.165 V off, where predicting no shift gives 0.166, though the three came out in the measured order. From the stack with no layer, which wasn't the check's zero, they were 0.05 V off. The measured values were interpolated or scaled from other doses, and the other elements and quantities are unchecked at this one. No measured shift was compared for V. Measured with Y alone, in other stacks: −0.14 V for 0.1 nm of its oxide, and −0.22 V for 0.7 nm (Zheng et al., IEEE Transactions on Electron Devices, 2022).", "limits": "There is no silicon channel, gate metal or fixed charge, and the layer was put at the interface by hand. The potentials have no explicit long-range electrostatics. PET-MAD's energies favour large dipoles more than r²SCAN's do, so it probably exaggerates differences between layers. The slab's free faces can set its gap. The melt's height is fixed by an assumed volume for each oxide, which the added thickness mostly repeats.", "note": "This is one small glass. Its step scatters from glass to glass by 0.6 to 1.2 V, depending on the layer, so only the mean of many is a prediction. A state's shares are as the DFT code divides it among the atoms, and another division would give other shares.", "zero_of_the_shifts": "The blank only adds HfO₂ to HfO₂, which should shift nothing, yet its vacuum step lies 0.21 ± 0.05 V from that of the stack with no layer, for an unknown cause. So the zero of these shifts is unsure by about that much, and those from the blank were mostly more negative than the measured ones. This layer's mean shift is negative from the blank and positive from the stack with no layer, so the calculation doesn't show which way it moves a threshold.", "threshold_shift_of_all_cells_V": {"mean": -0.202, "standard_error": 0.075, "cells": 128, "mean_from_the_stack_with_no_layer": 0.011}, "r2SCAN": {"vacuum_step_hafnia_less_silica_eV": -1.467, "slab_gap_eV": 2.672, "highest_filled_state_shares": {"Si": 0.01, "O": 0.93, "Hf": 0.03, "Y": 0.02, "V": 0.0}, "lowest_empty_state_shares": {"Si": 0.01, "O": 0.24, "Hf": 0.02, "Y": 0.01, "V": 0.73}, "threshold_shift_V": -0.092, "largest_force_left_eV_per_angstrom": 0.086, "dopants": {"V": {"effective_coordination_number": 3.71, "oxygen_bond_angstrom": 1.729, "share_of_its_oxygens_on_Si": 0.11, "share_of_its_oxygens_on_Hf": 0.67}, "Y": {"effective_coordination_number": 4.14, "oxygen_bond_angstrom": 2.194, "share_of_its_oxygens_on_Si": 0.22, "share_of_its_oxygens_on_Hf": 0.67}}, "Si_O_Si_bridges": 45, "oxygens_on_one_Si": 6, "O_O_bonds": 0}, "structure_from_the_learned_potentials": {"cell_angstrom": [10.5, 10.5, 28.0], "elements": "Si O Si O Si O Si Si O O O Si O Si O O O Si O O O O Si O Si O O O O Si O O O O O O Si Si Si Si Si O O O O O Si O O O O O O O O O Si O O O Si Si O O O Si O Si O O Si Si O O Hf Hf O O Hf O Hf O O O O Hf Hf O Hf O Hf O O Hf O O O O O Hf O Hf O O O O Hf O O O O Hf O O Hf O O Hf Hf O O Hf O Hf Hf O Hf O O O Hf O O O Hf O O O O O O Hf Hf O O O O O O O Y Y O V O V", "tags": "010100001111110111111101100110010010111010000111100000100001010011010010121221122121122112221112211121211111221211112211122212121221221222121222111111111111", "positions_angstrom": [[3.743, 9.258, 7.202], [5.171, 3.582, 10.814], [0.996, 9.025, 6.36], [3.219, 1.882, 10.764], [5.669, 6.847, 7.368], [3.729, 0.395, 7.415], [1.188, 6.043, 6.041], [9.689, 3.949, 5.809], [9.478, 9.234, 12.458], [2.034, 7.99, 12.919], [7.206, 3.326, 12.372], [8.734, 1.288, 9.26], [1.134, 8.328, 10.424], [1.684, 4.599, 10.653], [6.398, 7.084, 8.793], [7.755, 7.368, 13.392], [1.067, 2.237, 14.096], [6.288, 4.442, 11.565], [0.277, 4.619, 9.853], [9.072, 0.038, 10.233], [5.674, 5.438, 12.618], [1.552, 3.664, 11.957], [3.985, 4.706, 6.162], [8.816, 1.24, 12.558], [3.378, 9.01, 12.868], [5.349, 4.508, 5.236], [6.988, 3.467, 7.07], [8.804, 2.582, 10.303], [3.433, 9.793, 14.275], [10.188, 5.199, 8.475], [9.614, 4.097, 7.436], [0.742, 0.711, 11.722], [8.946, 6.193, 8.759], [3.477, 3.138, 6.4], [2.043, 6.062, 11.223], [4.702, 2.614, 8.482], [0.706, 3.636, 13.347], [8.799, 7.752, 12.261], [4.003, 3.013, 9.901], [4.295, 1.884, 7.098], [8.645, 2.728, 11.93], [2.595, 9.152, 6.052], [4.532, 5.652, 7.412], [8.241, 4.316, 5.104], [0.747, 9.041, 7.971], [2.852, 4.132, 9.648], [1.172, 7.328, 11.679], [8.097, 7.649, 10.784], [10.212, 6.864, 12.193], [8.18, 1.117, 6.066], [0.695, 7.567, 5.693], [9.844, 1.242, 8.075], [0.072, 10.287, 5.872], [0.232, 5.026, 5.223], [1.854, 0.175, 9.488], [2.716, 5.594, 5.637], [6.854, 4.629, 5.918], [5.634, 1.477, 6.285], [7.288, 1.22, 8.476], [4.174, 6.471, 14.815], [9.772, 1.103, 6.424], [9.7, 0.137, 11.737], [5.046, 8.304, 6.865], [3.22, 8.6, 8.595], [7.229, 5.176, 10.466], [7.654, 6.541, 9.692], [6.85, 6.189, 6.428], [1.776, 9.105, 9.17], [0.929, 5.877, 7.652], [10.278, 2.436, 5.625], [2.205, 0.656, 10.975], [7.044, 1.832, 6.98], [1.572, 8.603, 18.247], [3.068, 3.074, 20.883], [2.112, 1.726, 15.639], [1.819, 6.566, 22.47], [5.923, 4.821, 22.894], [4.248, 4.862, 19.232], [2.777, 10.219, 18.823], [0.673, 4.817, 22.896], [1.82, 3.068, 22.47], [9.302, 3.445, 16.898], [8.318, 3.068, 20.884], [4.302, 1.362, 19.204], [9.449, 9.699, 17.079], [9.731, 8.316, 21.366], [7.07, 3.069, 22.47], [7.144, 5.024, 18.623], [2.805, 3.065, 18.802], [0.675, 8.317, 22.89], [4.482, 8.32, 21.365], [5.597, 10.07, 21.08], [1.704, 4.778, 19.048], [3.059, 6.462, 18.696], [1.746, 1.364, 18.984], [0.675, 1.319, 22.893], [8.317, 6.572, 20.883], [6.475, 10.384, 18.067], [4.25, 3.213, 17.325], [0.418, 4.802, 17.445], [3.116, 4.822, 22.842], [5.596, 4.766, 17.392], [0.345, 6.565, 21.08], [5.736, 8.86, 15.384], [4.114, 8.351, 19.192], [0.736, 8.248, 15.526], [5.421, 8.584, 17.447], [7.177, 7.987, 18.181], [0.348, 3.069, 21.079], [3.066, 10.068, 20.882], [9.052, 1.301, 19.139], [9.732, 4.817, 21.367], [9.634, 4.735, 19.217], [9.724, 6.374, 17.191], [8.312, 9.923, 18.724], [3.098, 10.018, 11.661], [8.367, 1.322, 22.841], [1.818, 10.067, 22.467], [5.722, 7.008, 13.791], [9.456, 8.322, 19.341], [4.046, 10.126, 17.245], [9.732, 1.319, 21.366], [5.924, 1.319, 22.895], [7.068, 6.57, 22.469], [5.238, 1.391, 17.259], [3.117, 8.319, 22.84], [8.518, 6.59, 18.707], [3.116, 1.321, 22.835], [1.654, 3.137, 16.934], [8.364, 4.82, 22.838], [4.482, 4.82, 21.366], [6.511, 4.704, 15.646], [8.367, 8.319, 22.842], [8.316, 10.07, 20.884], [8.365, 3.169, 18.693], [5.596, 3.069, 21.081], [3.067, 6.569, 20.883], [5.925, 8.322, 22.893], [5.724, 0.152, 13.198], [0.343, 10.068, 21.08], [6.438, 1.094, 15.536], [4.484, 1.319, 21.364], [7.07, 10.069, 22.471], [5.596, 6.571, 21.079], [4.689, 8.143, 12.577], [4.733, 6.626, 17.425], [6.787, 2.73, 17.534], [1.416, 0.134, 16.547], [9.634, 3.639, 12.857], [0.983, 4.836, 14.367], [7.67, 3.002, 15.384], [2.119, 6.58, 14.875], [4.057, 1.463, 15.41], [5.199, 10.484, 14.664], [2.009, 6.09, 16.993], [0.565, 9.156, 16.868]]}, "structure_after_r2SCAN": {"cell_angstrom": [10.5, 10.5, 28.0], "elements": "Si O Si O Si O Si Si O O O Si O Si O O O Si O O O O Si O Si O O O O Si O O O O O O Si Si Si Si Si O O O O O Si O O O O O O O O O Si O O O Si Si O O O Si O Si O O Si Si O O Hf Hf O O Hf O Hf O O O O Hf Hf O Hf O Hf O O Hf O O O O O Hf O Hf O O O O Hf O O O O Hf O O Hf O O Hf Hf O O Hf O Hf Hf O Hf O O O Hf O O O Hf O O O O O O Hf Hf O O O O O O O Y Y O V O V", "tags": "010100001111110111111101100110010010111010000111100000100001010011010010121221122121122112221112211121211111221211112211122212121221221222121222111111111111", "positions_angstrom": [[3.743, 9.258, 7.202], [5.185, 3.569, 10.835], [0.996, 9.025, 6.36], [3.214, 1.924, 10.777], [5.669, 6.847, 7.368], [3.729, 0.395, 7.415], [1.188, 6.043, 6.041], [9.689, 3.949, 5.809], [9.507, 9.233, 12.457], [2.181, 8.006, 12.858], [7.277, 3.333, 12.354], [8.739, 1.285, 9.261], [1.14, 8.415, 10.436], [1.727, 4.654, 10.602], [6.398, 7.084, 8.793], [7.897, 7.3, 13.416], [1.228, 2.264, 14.022], [6.327, 4.427, 11.552], [0.295, 4.628, 9.848], [9.093, 0.04, 10.235], [5.764, 5.444, 12.613], [1.602, 3.772, 11.94], [3.985, 4.706, 6.162], [8.881, 1.243, 12.557], [3.534, 9.024, 12.779], [5.349, 4.508, 5.236], [6.988, 3.467, 7.07], [8.85, 2.582, 10.299], [3.633, 9.809, 14.184], [10.188, 5.199, 8.475], [9.614, 4.097, 7.436], [0.792, 0.683, 11.715], [8.946, 6.193, 8.759], [3.477, 3.138, 6.4], [2.118, 6.134, 11.094], [4.702, 2.614, 8.482], [0.792, 3.673, 13.339], [8.887, 7.731, 12.255], [4.02, 3.025, 9.901], [4.295, 1.884, 7.098], [8.713, 2.727, 11.927], [2.595, 9.152, 6.052], [4.532, 5.652, 7.412], [8.241, 4.316, 5.104], [0.747, 9.041, 7.971], [2.885, 4.149, 9.609], [1.265, 7.373, 11.643], [8.13, 7.614, 10.803], [10.322, 6.883, 12.179], [8.18, 1.117, 6.066], [0.695, 7.567, 5.693], [9.844, 1.242, 8.075], [0.072, 10.287, 5.872], [0.232, 5.026, 5.223], [1.881, 0.215, 9.456], [2.716, 5.594, 5.637], [6.854, 4.629, 5.918], [5.634, 1.477, 6.285], [7.288, 1.22, 8.476], [4.298, 6.533, 14.77], [9.772, 1.103, 6.424], [9.743, 0.128, 11.73], [5.046, 8.304, 6.865], [3.22, 8.6, 8.595], [7.238, 5.153, 10.427], [7.66, 6.536, 9.691], [6.85, 6.189, 6.428], [1.786, 9.141, 9.158], [0.929, 5.877, 7.652], [10.278, 2.436, 5.625], [2.246, 0.66, 10.953], [7.044, 1.832, 6.98], [1.794, 8.683, 18.155], [3.303, 3.125, 20.795], [2.322, 1.792, 15.549], [2.054, 6.617, 22.382], [6.158, 4.871, 22.806], [4.494, 4.897, 19.145], [3.035, 10.259, 18.732], [0.908, 4.868, 22.808], [2.055, 3.119, 22.382], [9.523, 3.494, 16.81], [8.553, 3.118, 20.796], [4.548, 1.41, 19.11], [9.668, 9.791, 16.98], [9.966, 8.367, 21.278], [7.305, 3.12, 22.382], [7.392, 5.069, 18.534], [3.046, 3.109, 18.716], [0.91, 8.368, 22.802], [4.717, 8.371, 21.277], [5.832, 10.121, 20.992], [1.951, 4.826, 18.966], [3.306, 6.505, 18.606], [2.002, 1.405, 18.884], [0.91, 1.37, 22.805], [8.552, 6.622, 20.795], [6.717, 10.432, 17.962], [4.478, 3.253, 17.224], [0.644, 4.845, 17.368], [3.351, 4.873, 22.754], [5.829, 4.796, 17.324], [0.58, 6.616, 20.992], [5.94, 8.89, 15.285], [4.356, 8.404, 19.101], [0.922, 8.313, 15.447], [5.667, 8.626, 17.35], [7.433, 8.043, 18.069], [0.583, 3.12, 20.992], [3.301, 10.119, 20.794], [9.283, 1.354, 19.052], [9.967, 4.867, 21.279], [9.88, 4.78, 19.128], [9.949, 6.413, 17.097], [8.546, 9.977, 18.638], [3.196, 10.029, 11.583], [8.602, 1.373, 22.753], [2.054, 10.118, 22.379], [5.849, 7.042, 13.746], [9.701, 8.374, 19.245], [4.295, 10.164, 17.145], [9.968, 1.37, 21.278], [6.159, 1.369, 22.807], [7.303, 6.62, 22.381], [5.471, 1.432, 17.157], [3.352, 8.37, 22.752], [8.758, 6.648, 18.615], [3.351, 1.371, 22.747], [1.888, 3.188, 16.852], [8.599, 4.871, 22.75], [4.717, 4.871, 21.278], [6.728, 4.759, 15.567], [8.602, 8.37, 22.754], [8.551, 10.121, 20.796], [8.596, 3.223, 18.598], [5.831, 3.12, 20.993], [3.302, 6.62, 20.795], [6.16, 8.372, 22.805], [5.912, 0.166, 13.089], [0.578, 10.118, 20.992], [6.634, 1.137, 15.423], [4.719, 1.37, 21.276], [7.305, 10.12, 22.383], [5.831, 6.622, 20.991], [4.836, 8.146, 12.472], [4.983, 6.665, 17.351], [7.014, 2.78, 17.442], [1.648, 0.191, 16.444], [9.699, 3.62, 12.894], [1.064, 4.86, 14.378], [7.891, 3.066, 15.284], [2.245, 6.618, 14.814], [4.253, 1.495, 15.316], [5.391, 10.513, 14.561], [2.227, 6.16, 16.928], [0.778, 9.232, 16.786]]}, "run_times": ["melt and quench of 2 cells with the learned potential PET-MAD, 64 runs (156 atoms): 1,928 to 7,287 s each on 4 vCPUs (AMD EPYC, Intel Xeon).", "r²SCAN relaxation, 128 runs (156 atoms): 80 to 894 s each on 16 vCPUs (AMD EPYC, Intel Xeon).", "HSE06 single point, 4 runs (156 atoms): 507 to 569 s each on 16 vCPUs (AMD EPYC)."]}